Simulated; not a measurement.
{"formula": "Y(IO3)3", "space_group": "P2_1/c", "property": "relaxed structure and formation energy", "method": {"name": "r²SCAN", "program": "our DFT code", "known_error": "On oxides and halides in our tests, it missed measured formation enthalpies by 0.07 eV per atom and volumes by 1% on average. Its competing phases and elements may have used any of our builds. Put on one zero, their energies agreed within 0.13 meV per atom in nine of ten, but about one magnetic run in fifty ended in another state."}, "notes": ["A learned potential took the relaxation's first steps, and DFT finished it. No distortion of lower symmetry was looked for, except any that an order of spins or orbitals brings, so the crystal may be unstable against one.", "The values with spin–orbit coupling rest on a further run, with no atom moved. All the others leave it out. In our tests on six compounds, our DFT code and VASP differed by 0.01 eV per atom on average in the coupling's effect on the formation energy.", "The hull is built from a list of measured and predicted phases of these elements, in the same method. Most of those were relaxed by a learned potential and then loosely by DFT, which in a few left the potential's cell as it was.", "In our tests the cohesive energies of 22 transition metals missed by 0.4 eV per atom on average, and a compound carries its elements' errors in proportion.", "A label such as I1 counts that element's sites, in the structure's order.", "The relaxed crystal is itself among the listed phases, one from the Materials Project.", "The gap in r²SCAN is typically 20 to 30% too narrow, by our tests."], "values": {"formation_energy_eV_per_atom": -1.058, "energy_above_hull_meV_per_atom": 0, "cohesive_energy_eV_per_atom": 3.63, "band_gap_eV": 4.05, "gap_is_direct": false, "least_direct_gap_eV": 4.11, "density_g_per_cm3": 5.15, "volume_Å3_per_atom": 15.23, "magnetic_order": "none", "formation_energy_with_spin_orbit_eV_per_atom": -1.043, "band_gap_with_spin_orbit_eV": 3.99, "least_direct_gap_with_spin_orbit_eV": 4.01, "dimensions_of_bonding": 3, "is_polar": false, "nearest_neighbours_Å": {"I–O": 1.8, "Y–O": 2.29}, "neighbours": {"Y": "8 O (7 at 2.29 to 2.40 and 1 at 2.78 Å) [1 more O at 3.30 Å]", "I1 and I3": "3 O at 1.80 to 1.83 Å [IO₃ trigonal pyramid]", "I2": "4 O (1 at 1.83, 2 at 1.84 and 1 at 2.41 Å) [IO₃ trigonal pyramid]", "O1, O2, O3, O6, O8 and O9": "1 I at 1.80 to 1.83 Å and 1 Y at 2.31 to 2.40 Å", "O4": "1 I at 1.84 Å and 2 Y at 2.29 and 2.78 Å", "O5": "1 I at 1.82 Å", "O7": "2 I at 1.84 and 2.41 Å (105° apart)"}, "lowest_mixture_of_other_formulas": [{"formula": "I2O5", "space_group": "P2_1/c", "share_of_atoms": 0.682, "formation_energy_eV_per_atom": -0.221, "structure_is_from": "the Materials Project"}, {"formula": "Y3IO8", "space_group": "P2_1/c", "share_of_atoms": 0.308, "formation_energy_eV_per_atom": -2.652, "structure_is_by_analogy": true}, {"formula": "I2", "share_of_atoms": 0.01}], "energy_above_that_mixture_meV_per_atom": -91}, "measured": ["Measured on Y(IO3)3 (phase not stated): density 5.26 g/cm³ (calculated X-ray density)."], "structure": {"cell": {"a": 8.728, "b": 6.044, "c": 16.524, "beta": 114.66}, "sites": [["Y", "4e", 0.1469, 0.2137, 0.1042], ["I", "4e", 0.0761, 0.1882, 0.357], ["I", "4e", 0.3552, 0.6487, 0.5208], ["I", "4e", 0.4181, 0.5975, 0.8013], ["O", "4e", 0.0572, 0.0541, 0.6869], ["O", "4e", 0.0913, 0.6053, 0.6693], ["O", "4e", 0.1205, 0.1288, 0.4716], ["O", "4e", 0.1271, 0.6285, 0.4875], ["O", "4e", 0.3438, 0.5858, 0.8888], ["O", "4e", 0.3425, 0.175, 0.2561], ["O", "4e", 0.3524, 0.0656, 0.9411], ["O", "4e", 0.3633, 0.0126, 0.6367], ["O", "4e", 0.392, 0.026, 0.1173]], "relaxed_in": "r²SCAN", "before_relaxation": {"source": "a calculated one from the Materials Project", "space_group": "P2_1/c", "cell": {"a": 8.695, "b": 5.975, "c": 16.427, "beta": 114.66}, "sites": [["Y", "4e", 0.1456, 0.2149, 0.1027], ["I", "4e", 0.0749, 0.1861, 0.3548], ["I", "4e", 0.357, 0.6493, 0.521], ["I", "4e", 0.4187, 0.5984, 0.8003], ["O", "4e", 0.0576, 0.0592, 0.6902], ["O", "4e", 0.0947, 0.6083, 0.6703], ["O", "4e", 0.1154, 0.1201, 0.4691], ["O", "4e", 0.1283, 0.6201, 0.4875], ["O", "4e", 0.3419, 0.5884, 0.8877], ["O", "4e", 0.3434, 0.1779, 0.2559], ["O", "4e", 0.3549, 0.0714, 0.9421], ["O", "4e", 0.3629, 0.0099, 0.6356], ["O", "4e", 0.3945, 0.0266, 0.1182]]}}, "notes_on_the_results": {"notes": ["Through its 8 O, Y shares edges with 1 Y and 1 I, and corners with 6 I. Through its 3 O, I1 shares corners with 3 Y. Through its 4 O, I2 shares edges with 1 Y and 1 I, and a corner with 1 Y. Through its 3 O, I3 shares corners with 2 Y.", "The strongest bonds, judged by their lengths, form a three-dimensional network, which would be layers without the I–O bonds of 2.41 Å or more.", "The formation energy is relative to hcp Y (ferromagnetic in r²SCAN, unlike the real metal; the moments lower that metal by about 40 meV per Y atom), solid I₂ and O₂ molecules.", "Another structure of this formula, one from the Materials Project in space group P2_1/c too, lies 5 meV per atom above the crystal, which counts as a tie, and has nearly the same volume.", "No moments survive from a start with parallel spins.", "The band gap is indirect, from Γ to the zone-boundary point k = (0.5, 0, 0). The least direct gap lies at Γ. Here k is in the reciprocal axes of the conventional cell."]}, "run_times": {"relaxation_and_ground_state": ["The learned potential PET-MAD, first guess at the structure, which DFT may not use (52 atoms): 12 s on 4 vCPUs (AMD EPYC).", "Our DFT code, r²SCAN single point, 2 runs (52 atoms): 26 s (18 k-points, spin-polarised) and 26 s (48 k-points) on 16 vCPUs (Intel Xeon).", "Our DFT code, r²SCAN single point (52 atoms, 8 k-points): 24 s on 4 vCPUs (Intel Xeon).", "Our DFT code, r²SCAN relaxation (52 atoms, 18 k-points, 8 steps): 40 s on 16 vCPUs (Intel Xeon).", "Our DFT code, r²SCAN single point with band energies, 2 runs (52 atoms, 18 k-points): 27 s (bands at 42 k-points) and 31 s (bands at 22 k-points) on 16 vCPUs (Intel Xeon).", "Our DFT code, r²SCAN+SOC single point with band energies (52 atoms, 8 k-points, bands at 12 k-points): 45 s on 16 vCPUs (Intel Xeon).", "Together these used 54 vCPU-minutes."]}}